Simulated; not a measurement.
{"film": "amorphous InGaZnO₄ of low density (5.24 g/cm³)", "defect": "one added H", "method": "Plane-wave PAW DFT in VASP 6.6.1, with the potentials In_d, Ga_d_GW, Zn, O and H, at 450 eV, in a periodic amorphous cell of about 72 metal atoms, made self-consistent at the one k-point (¼, ¼, ¼). Each run begins with a rough one in PBEsol, which in a charged cell gives a BRMIX warning, as it starts from neutral atoms. Every run is a single point at a structure that r²SCAN relaxed in our DFT code, in a cell that a learned potential had quenched. A defect's structure is a minimum from a search about one site. It needn't be the lowest there, nor its charge the stable one. The cell has one defect for about 100 O, and a uniform background cancels any charge. Its O are matched to the perfect film's by the least movement, which also names any vacant site, and a distance from the defect is from the nearest of that site and its H. r²SCAN and LAK are meta-GGAs, and HSE06 is a screened hybrid. A quadrupole coupling, as NMR sees it, is C_Q = eQV_zz/h, where V_zz is the largest principal value in size of the electric field gradient at the nucleus, with the atoms at rest and no spin. η is that tensor's asymmetry, from 0 to 1, and near 1 the sign of C_Q means little. Q is 2.85783 for ²H, −25.58 for ¹⁷O, 772 for ¹¹⁵In, 107 for ⁷¹Ga and 122 for ⁶⁷Zn, in mb (Pyykkö, Mol. Phys. 116, 1328, 2018), the last good to 8%. The cores are frozen, so their polarisation is left out. The atoms described are any H, any hydroxyl's O, the nearest metal to any H on metal and, where electrons are trapped, the nearby metal or pair of metals whose spheres gain most s electrons in r²SCAN. Beside an H, those must also match the metals that hold the electrons in our DFT code. If that leaves no O or no metal, the most changed one is added, which is that within 4 Å whose 1s level the defect moves most, up or down. In, Ga and Zn count as bonded to O within 2.65, 2.35 and 2.5 Å, and to H within 2.45, 2.2 and 2.25, and H to O within 1.3.", "film's_making": "The film is modelled by 8 cubic, periodic and stoichiometric cells of 168 atoms, with no surface and no hydrogen of their own. A learned potential cooled each from a melt, at 10 K/ps from 1,900 to 700 K, in a swollen box that it then released, which left it less dense, with wider voids. r²SCAN relaxed the cells to zero pressure, though a cube keeps a shear stress of about 1 GPa, and aged them: it put a vacancy (neutral, and +2) or a proton at each O, or a hydride beside each metal atom, relaxed, undid that and relaxed again, and kept any form that was over 0.04 eV lower with no O–O or metal–metal bond. A wider search can still find lower ones. A sputtered or ALD film isn't made so, and its structure may differ.", "known_errors": "Against PySCF's r²SCAN with all electrons in 11 small molecules, the gradients at In, Ga and Zn were on average 10 to 12% too small with the usual potentials, and 2 to 4% with semicore ones, which free the next s and p shells. With either they were about 4% too small at O, and 3% too large at H. In four cells of amorphous InGaZnO₄, semicore potentials raised In's by 10%, Ga's by 9% and Zn's by 4%. No value here is corrected for that. In five defects' cells with the usual potentials, a cutoff of 600 eV or four k-points moved an element's in r²SCAN by under 1% on average. No larger cell was tried, and no second code has repeated a film.", "lab_check": "Against seven measured couplings of Zn, Ga and O in crystalline oxides and hydroxides, r²SCAN's median miss was 20%, which misses our bar of 15%, LAK's 20% and HSE06's 18%. r²SCAN's were 20 to 26% too small at three Ga, 43% at the one Zn, and up to 17% too large at three O. With semicore potentials, which we tried afterwards, its median miss was 18%. We found none at In or H, or in a film.", "series": "Quadrupole couplings: added H atoms in amorphous InGaZnO₄ of low density (5.24 g/cm³)", "cell": {"name": "cell 6, site 162", "atoms_with_no_defect": "In24 Ga24 Zn24 O96", "side_Å": 13.49, "film's_density_g/cm³": 5.24}, "charge": "−1", "hydrogen_is": "a hydroxyl", "atoms_within_4_Å_of_the_defect_or_described_below,_by_their_numbers_in_this_cell,_xyz_in_Å": "H 168: 0.00 0.00 0.00; O 162: 0.09 -0.83 0.55; O 150: 0.24 1.54 -0.30; Zn 57: 2.07 -0.63 0.94; Zn 53: -0.86 -2.22 -0.37; Ga 33: 0.86 2.10 1.31; In 1: -2.11 0.29 1.98; O 157: -1.58 -1.55 -2.01; O 144: 2.27 1.06 1.84; O 134: 2.88 -0.87 -0.94; O 122: -0.54 2.26 2.46; In 3: 1.11 2.99 -1.38; O 117: 1.04 -3.27 -0.57; O 75: -3.51 -0.33 -0.24; Ga 24: 2.11 -2.26 -1.83; O 152: -2.29 2.26 -1.88; O 141: 1.07 -1.64 -3.22; O 89: 2.44 -2.25 1.95; O 138: -3.10 2.11 1.23; Ga 37: 1.30 -3.51 1.29", "about_this_form": ["A wider search in r²SCAN has since found a lower form at this site and charge.", "In r²SCAN this form's highest filled level lies over the conduction edge or within 0.3 eV of it, so in a larger cell the band may take its electrons.", "Its H is bonded as at charge +1, and metals nearby trap the two further electrons. Except in Ga-rich films with no In, such forms nearly always lie over their site's form at +1 in HSE06, even with the Fermi level at the conduction edge."], "nuclei": [{"nucleus": "²H of atom 168", "is": "a hydroxyl's H", "neighbours_(and_how_many_O_each_metal_has)": "nearest O at 1.005 and 1.59 Å; its O has Zn at 1.91 Å (4 O), Zn at 2.03 Å (4 O)", "C_Q_MHz": {"r²SCAN": 0.184, "LAK": 0.181, "HSE06": 0.184}, "η": {"r²SCAN": 0.07, "LAK": 0.07, "HSE06": 0.06}}, {"nucleus": "¹⁷O of atom 162", "is": "a hydroxyl's O", "neighbours_(and_how_many_O_each_metal_has)": "Zn at 1.91 Å (4 O), Zn at 2.03 Å (4 O); H at 1.005 Å", "from_the_defect_Å": 1.0, "in_the_perfect_film": "Zn at 1.89 Å (4 O), Zn at 1.99 Å (4 O), In at 2.08 Å (5 O)", "moved_from_there_Å": 0.43, "in_the_perfect_film_in_r²SCAN": {"C_Q_MHz": 5.29, "η": 0.44}, "C_Q_MHz": {"r²SCAN": 4.63, "LAK": 4.58, "HSE06": 4.82}, "η": {"r²SCAN": 0.65, "LAK": 0.75, "HSE06": 0.64}}, {"nucleus": "¹¹⁵In of atom 1", "is": "a metal with a share of the trapped electrons", "neighbours": "O at 2.20 and 2.57 Å; nearest metal In at 3.46 Å", "from_the_defect_Å": 2.91, "in_the_perfect_film": "O at 2.08, 2.08, 2.15, 2.21 and 2.31 Å; nearest metal In at 3.00 Å", "moved_from_there_Å": 2.12, "s_electrons_gained_in_r²SCAN": 0.43, "in_the_perfect_film_in_r²SCAN": {"C_Q_MHz": 349, "η": 0.59}, "C_Q_MHz": {"r²SCAN": -357, "LAK": -348, "HSE06": -365}, "η": {"r²SCAN": 0.27, "LAK": 0.26, "HSE06": 0.27}}], "other_atoms_within_4_Å": {"columns": "the atom (and its neighbours), its distance from the defect in Å, C_Q in MHz in the perfect film in r²SCAN, the same here in r²SCAN, LAK and HSE06, and η here in r²SCAN", "rows": ["O 150 (InGa, was In2Ga) 1.59 4.49 4.87 4.52 5.13 0.54", "Zn 57 (4 O) 2.36 10.4 -10.7 -10.9 -11.2 0.80", "Zn 53 (4 O) 2.41 27.4 34.1 34.6 34.7 0.53", "Ga 33 (4 O) 2.62 13.4 11.2 11.3 11.6 0.25", "O 157 (InGaZn) 2.99 3.24 4.31 3.98 4.49 0.47", "O 144 (Ga2Zn) 3.10 5.49 5.72 5.30 5.92 0.24", "O 134 (Ga2Zn) 3.15 5.55 5.40 5.00 5.59 0.16", "O 122 (In2GaZn, was InGaZn) 3.39 3.96 -2.44 -2.28 -2.57 0.90", "In 3 (5 O) 3.47 -350 -403 -399 -431 0.50", "O 117 (InGa2Zn) 3.48 -3.32 -3.57 -3.43 -3.68 0.52", "O 75 (In3, was In4) 3.53 1.81 1.93 1.82 2.04 0.65", "Ga 24 (4 O) 3.59 23.6 21.4 21.4 22.2 0.66", "O 152 (In3, was In4) 3.73 3.09 4.88 4.51 5.13 0.76", "O 141 (InGa2) 3.76 4.90 4.96 4.58 5.24 0.61", "O 89 (GaZn2) 3.85 5.40 5.26 4.77 5.44 0.33", "O 138 (In3) 3.95 4.72 4.59 4.15 4.85 0.59", "Ga 37 (4 O) 3.96 -15.4 -13.4 -13.2 -14.0 0.11"]}, "run_times": ["r²SCAN ground state, with core levels and field gradients, in VASP, 2 runs (168 to 169 atoms): 620 to 827 s each on 16 vCPUs (AMD EPYC, Intel Xeon).", "LAK ground state, with core levels and field gradients, in VASP (169 atoms): 877 s on 16 vCPUs (AMD EPYC).", "HSE06 ground state, with core levels and field gradients, in VASP (169 atoms): 2,968 s on 16 vCPUs (Intel Xeon)."]}